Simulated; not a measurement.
{"formula": "La2PuS5", "space_group": "Pnma", "property": "electric field gradients and quadrupole couplings", "method": {"name": "r²SCAN", "program": "dft", "known_error": "In our tests on 74 crystals, none a known magnet or with a U, 83 quadrupole couplings lay typically 10% from the measured ones, but small ones can be far off, and in four salts with nearly degenerate d orbitals Fe's Mössbauer splittings were mostly 1.6 to 3 times too large."}, "notes": ["The gradients are for atoms at rest. Vzz is the tensor's principal value of largest size. A coupling is the size of eQVzz/h, for the isotope's tabulated quadrupole moment Q (Stone, IAEA, INDC(NDS)-0833, 2021). A site's number counts its element's sites in the structure's order.", "Spin–orbit coupling is left out, which can move the gradients at and beside Pu. In our tests it moved some heavy elements' by next to nothing, and Bi's in Bi₂Se₃ by over half.", "The remaining notes are on the crystal's structure and ground state.", "A partly filled 5f shell has several states in r²SCAN, and a calculation can end in one that is up to 0.1 eV per atom above the lowest, with another gap and another ranking of the magnetic orders.", "r²SCAN puts the filled 5f levels of plutonium too high and the empty ones too low, so the real gap may be much wider than r²SCAN's.", "r²SCAN can choose the wrong magnetic order, or give one to a crystal that really has none."], "caution": "The crystal's structure or ground state is in some doubt; see the notes after the results.", "structure": {"cell": {"a": 11.953, "b": 8.287, "c": 7.579}, "sites": [["La", "8d", 0.1738, 0.0017, 0.0369], ["Pu", "4c", 0.0051, 0.25, 0.5549], ["S", "4c", 0.0024, 0.25, 0.9484], ["S", "4c", 0.1914, 0.25, 0.3417], ["S", "4c", 0.289, 0.25, 0.8186], ["S", "8d", 0.0891, 0.5343, 0.6697]], "relaxed_in": "r²SCAN", "starting_structure": "a calculated one from the Alexandria database"}, "values": {"sites": {"La": {"Vzz_1e21_V_per_m2": 7.77, "asymmetry": 0.09, "isotope": "139La", "quadrupole_coupling_size_MHz": 38.7, "highest_NQR_line_MHz": 8.28}, "Pu": {"Vzz_1e21_V_per_m2": null}, "S1": {"Vzz_1e21_V_per_m2": -0.48, "asymmetry": 0.51, "isotope": "33S", "quadrupole_coupling_size_MHz": 0.811, "highest_NQR_line_MHz": 0.423}, "S2": {"Vzz_1e21_V_per_m2": -1.88, "asymmetry": 0.31, "isotope": "33S", "quadrupole_coupling_size_MHz": 3.15, "highest_NQR_line_MHz": 1.6}, "S3": {"Vzz_1e21_V_per_m2": 1.74, "asymmetry": 0.26, "isotope": "33S", "quadrupole_coupling_size_MHz": 2.92, "highest_NQR_line_MHz": 1.47}, "S4": {"Vzz_1e21_V_per_m2": -2.47, "asymmetry": 0.71, "isotope": "33S", "quadrupole_coupling_size_MHz": 4.15, "highest_NQR_line_MHz": 2.24}}}, "ground_state": {"method": "r²SCAN", "program": "dft", "energy_above_hull_meV_per_atom": 0, "magnetic_order": "ferromagnetic", "kind_of_order_is_decided_in_this_method": false}, "notes_on_the_results": {"notes": ["In 10²¹ V/m², Vzz comes out as −16.1 (asymmetry 0.46) at Pu. That isn't given as a value, since the f shell may be partly filled, and this calculation can't be relied on for which of its orbitals are filled.", "Among the atoms of La, Vzz lies along 4 different directions.", "The gradients are those of the magnetic state, whose order, uneven filling of the orbitals or slight distortion can give a site a gradient or an asymmetry that the structure's symmetry forbids. Where it makes a site's atoms differ, the largest is given. Vzz runs from −2.47 to +1.81 at S4. An NQR line leaves out the hyperfine field of that order, which would split it.", "The remaining notes are on the crystal's structure and ground state.", "The ground state's moments on plutonium are the spins alone, without the orbital moments that spin–orbit coupling brings. The real moments on plutonium, and their order, may be quite different, or they may vanish.", "The magnetic order is undecided, since an order that lay near or below parallel spins in rougher runs has no final run on this structure.", "A distortion to a lower symmetry strains the crystal by up to 0.2% and shifts atoms by up to 0.04 Å, which is averaged out in the structure that is given.", "The ground state's band edges weren't searched for again with spin–orbit coupling, so its gap with that may be too wide."]}, "run_times": {"this_property": ["r²SCAN single point with electric field gradients (64 atoms, 36 k-points, spin-polarised): 15 min on 16 vCPUs (Intel Xeon)."]}}